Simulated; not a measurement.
{"formula": "CsLaNb2O7", "space_group": "P4/mmm", "property": "Seebeck coefficient against doping and temperature", "of": {"carriers": "electrons"}, "method": {"name": "Boltzmann equation at a constant relaxation time, on r²SCAN's bands with spin–orbit coupling", "program": "The DFT code and BoltzTraP2 26.3.1", "known_error": "In our only tests with gaps over 1 eV in r²SCAN, on three oxides and TiCoSb, whose gaps reach 2.2 eV, it fell short of all 14 measured coefficients, typically by a third. Our checks add no k-points between the lines that a note describes, so a value can occasionally be off by several times what they show, above all where many bands cross near an edge, as in a supercell."}, "notes": ["Each mass is that of one parabolic band with as many electrons and the same conductivity or Seebeck coefficient.", "While one sign of carrier conducts, the coefficient depends on how the relaxation time changes with energy, and not on its length. The second set of values has scattering in proportion to the density of states, which in doped crystals missed measurements by more, nearly always falling short, and sometimes had the wrong sign.", "The highest power factor is sought among the dopings of 10¹⁷ to 10²¹ per cm³ that give the coefficient the carriers' own sign, and leave the Fermi level within 0.5 eV of the gap.", "Doping only moves the Fermi level in the static crystal's bands, which is crude at 10²¹ per cm³. Phonon drag and polarons are left out, and whether the crystal can be so doped or so heated isn't calculated.", "The remaining notes are on the crystal's structure and ground state.", "The gap in r²SCAN is typically 20 to 30% too narrow, by our tests."], "caution": "Some of these results are doubtful; see the notes after them.", "structure": {"cell": {"a": 3.902, "c": 11.356}, "sites": [["Cs", "1a", 0, 0, 0], ["La", "1b", 0, 0, 0.5], ["Nb", "2h", 0.5, 0.5, 0.3002], ["O", "1d", 0.5, 0.5, 0.5], ["O", "2h", 0.5, 0.5, 0.1441], ["O", "4i", 0, 0.5, 0.3372]], "relaxed_in": "r²SCAN", "starting_structure": "a measured one from the Crystallography Open Database"}, "values": {"net_doping_per_cm3": [1e+18, 1e+19, 1e+20, 1e+21], "seebeck_coefficient_microvolt_per_K": {"300 K": [-514, -318, -137, -21], "600 K": [-592, -394, -200, -42], "900 K": [-632, -434, -237, -62]}, "seebeck_coefficient_with_scattering_by_density_of_states_microvolt_per_K": {"300 K": [-476, -279, -109, -17], "600 K": [-564, -367, -180, -34], "900 K": [-611, -413, -220, -51]}, "seebeck_coefficient_by_axis_microvolt_per_K": {"a": {"300 K": [-514, -318, -137, -21], "600 K": [-592, -394, -200, -42], "900 K": [-632, -434, -237, -62]}, "c": {"300 K": [null, null, null, null], "600 K": [null, null, null, null], "900 K": [null, null, null, null]}}, "conductivity_over_relaxation_time_1e18_per_ohm_m_s": {"300 K": [0.049, 0.49, 4.8, 40], "600 K": [0.047, 0.47, 4.6, 39], "900 K": [0.045, 0.45, 4.4, 39]}, "conductivity_over_relaxation_time_by_axis_1e18_per_ohm_m_s": {"a": {"300 K": [0.074, 0.73, 7.2, 60], "600 K": [0.07, 0.7, 6.9, 59], "900 K": [0.067, 0.67, 6.7, 58]}, "c": {"300 K": [null, null, null, null], "600 K": [null, null, null, null], "900 K": [null, null, null, null]}}, "fermi_level_above_the_conduction_band_bottom_eV": {"300 K": [-0.1, -0.03, 0.05, 0.34], "600 K": [-0.24, -0.12, 0.02, 0.34], "900 K": [-0.4, -0.22, -0.03, 0.34]}, "conductivity_mass_in_electron_masses": {"300 K": [0.57, 0.58, 0.59, 0.71], "600 K": [0.6, 0.6, 0.61, 0.71], "900 K": [0.63, 0.63, 0.64, 0.73]}, "seebeck_mass_in_electron_masses": {"300 K": [1.2, 1.2, 1.2, 0.69], "600 K": [1.1, 1.1, 1.0, 0.7], "900 K": [0.98, 0.97, 0.95, 0.7]}, "highest_power_factor_over_relaxation_time_1e10_W_per_m_K2_s": {"300 K": 9.0, "600 K": 19, "900 K": 28}, "doping_at_that_power_factor_per_cm3": {"300 K": 9e+19, "600 K": 2e+20, "900 K": 2e+20}, "seebeck_coefficient_at_that_power_factor_microvolt_per_K": {"300 K": -146, "600 K": -163, "900 K": -167}, "gap_of_these_bands_eV": 2.08}, "ground_state": {"method": "r²SCAN", "program": "dft", "energy_above_hull_meV_per_atom": 10, "magnetic_order": "none"}, "notes_on_the_results": {"notes": ["The bands have a gap of 2.08 eV, against a gap of 2.08 eV without spin–orbit coupling. r²SCAN puts empty f bands too low and filled ones too high, so these results would be unreliable if the narrow f bands of La lay near a band edge, which this calculation doesn't tell.", "Within 0.3 eV of their bottom, the conduction bands have minima at Γ (one valley) and at Z (one valley, 0.05 eV higher). Valleys with a barrier of under 15 meV between them count as one. Where two bands cross, the interpolation can make the crossing look like a valley.", "The sums count the calculated bands' states within 1.2 eV of the band edges, with BoltzTraP2's limit on the Fermi function's argument (fd._FD_XMAX) set to 60. For the second set, our script finds the mean squared velocity at each energy in bins of 0.005 meV, on up to eight randomly shifted k-meshes.", "BoltzTraP2 interpolated the bands from 585 k-points that symmetry leaves distinct, and misses further points near the edges by about 1 meV. The crystal's lattice planes lie up to 11.4 Å apart, so each k-point near a band edge was put on a line of 16 across the zone, at right angles to those planes. As a check, the sums were repeated with lines of half as many, and with a Fourier series that is smoother from one line to the next, each time with other random shifts. That changes the given tables of Seebeck coefficients and conductivities by 4% or less, with a coefficient's size taken as at least 86 μV/K and at most 500. Any that it changes by over 5%, or doesn't give, is null, as is an axis's coefficient wherever its conductivity is. So is any mass or power factor that rests on one, or itself changes by over 10%, or whose best doping isn't settled.", "The values without an axis are for grains of all orientations side by side. It can conduct under 5% as well along c as it does at best, so the coefficient there is of little use."]}, "run_times": {"this_property": ["r²SCAN+SOC single point with band energies, 3 runs (11 atoms, 50 k-points): from 12 s (bands at 40 k-points) to 27 s (bands at 115 k-points) on 16 vCPUs (Intel Xeon), summing to 57 s.", "r²SCAN+SOC single point with band energies, 2 runs (11 atoms, 50 k-points, bands at 208 k-points): 68 to 91 s each on 4 vCPUs (Intel Xeon).", "BoltzTraP2, band interpolation and Boltzmann transport, 3 runs (11 atoms, 8 bands): from 12 s (318 irreducible k-points) to 16 s (585 irreducible k-points) on 4 vCPUs (AMD EPYC), summing to 42 s.", "BoltzTraP2, band interpolation and search for valleys (11 atoms, 8 bands, 175 irreducible k-points): 2 s on 4 vCPUs (AMD EPYC).", "Together these used 29 vCPU-minutes."]}}